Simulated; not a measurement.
{"formula": "K3Li2HgF9", "space_group": "P-3m1", "property": "magnetic ground state among collinear orders", "method": {"name": "r²SCAN", "program": "dft", "known_error": "On insulators without a U in our tests, it told rightly whether a magnet has a net moment or is an antiferromagnet in 124 of 135, missed measured ordered moments by 0.4 μB on average, and gave an order to 9 of 22 that really have none. Its competing phases and elements may have used any of our builds. Put on one zero, their energies agreed within 0.13 meV per atom in nine of ten, but about one magnetic run in fifty ended in another state."}, "notes": ["The moments are spins alone, and a site's is that within a sphere whose radius is about 0.4 of its atom's shortest bond.", "A label such as F1 counts that element's sites, in the structure's order.", "The values with spin–orbit coupling rest on a further run, with no atom moved and the spins started along c. All the others leave it out."], "caution": "Some of these results are doubtful; see the notes after them.", "values": {"magnetic_order": "antiferromagnetic", "kind_of_order_is_decided_in_this_method": true, "net_moment_μB_per_formula_unit": 0.0, "site_moments_μB": {"Hg": [0.54, -0.54], "F1": [0.04, -0.04, 0.0], "F2": [0.22, -0.22]}, "with_spin_orbit": {"sizes_of_spin_moments_μB": {"Hg": 0.54, "F": {"from": 0.0, "to": 0.21}}}, "without_it_on_the_same_k_points": {"sizes_of_spin_moments_μB": {"Hg": 0.54, "F": {"from": 0.0, "to": 0.22}}}, "list_of_orders": [{"order": "the ground state's order (spins opposed in 2/3 of the Hg–Hg pairs at 5.76 Å and none at 7.28 Å)", "energy_meV_per_magnetic_atom": -5.8}, {"order": "spins opposed in 2/3 of the Hg–Hg pairs at 5.76 Å and all at 7.28 Å", "energy_meV_per_magnetic_atom": -5.4}, {"order": "parallel spins", "energy_meV_per_magnetic_atom": 0}, {"order": "spins opposed in none of the Hg–Hg pairs at 5.76 Å and all at 7.28 Å", "energy_meV_per_magnetic_atom": 2.7}]}, "structure": {"cell": {"a": 5.759, "c": 7.279}, "sites": [["K", "1a", 0, 0, 0], ["K", "2d", "1/3", "2/3", 0.291], ["Li", "2d", "1/3", "2/3", 0.8851], ["Hg", "1b", 0, 0, 0.5], ["F", "3e", 0.5, 0, 0], ["F", "6i", 0.1681, 0.8319, 0.6686]], "relaxed_in": "r²SCAN", "starting_structure": "a calculated one from the Alexandria database"}, "ground_state": {"method": "r²SCAN", "program": "dft", "energy_above_hull_meV_per_atom": 23}, "notes_on_the_results": {"notes": ["By their coarse meshes of k-points, the list's energies can be several meV off.", "Spins are opposed in 2/3 of the Hg–Hg pairs at 5.76 Å and in none at 7.28 Å. The spins form alternating (100) layers, 5.0 Å apart.", "This is the lowest state found from five collinear starts. The list's distances and energies, per Hg, are from rougher runs with fewer k-points, on the structure relaxed from parallel spins. With the full k-points, and relaxed only where that promised a gain, this state lies 5.7 meV per Hg below parallel spins. Relaxing this order promised next to no gain, so its structure is the one to which the parallel start relaxed. The list leaves out the state without moments, which lies at +398.", "In r²SCAN, a gap as narrow as this crystal's is often half the real one, or less."]}}